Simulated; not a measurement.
{"formula": "Ti2Nb4C3Sb3", "space_group": "C2/c", "property": "plasma frequency and Fermi velocity", "method": {"name": "r²SCAN", "program": "The DFT code and BoltzTraP2 26.3.1", "known_error": "In our tests on 28 metals, its plasma frequencies missed the measured ones by 13% in the median and were mostly too high, most of all in the magnets Fe and FeSn, at 1.7 and 2.6 times the measured."}, "notes": ["BoltzTraP2 interpolated the bands from 3441 irreducible k-points. The sums over the Fermi surface are at 300 K, without spin–orbit coupling. The plasma frequency is Drude's, unscreened. All electrons are taken to have one mean free path λ, which isn't calculated. Correlations that make electrons heavier are left out."], "values": {"plasma_frequency_eV": 3.56, "rms_fermi_velocity_1e5_m_per_s": 4.96, "resistivity_times_mean_free_path_1e-16_ohm_m2": 20.9, "lowest_plasma_frequency_eV": 3.42, "highest_plasma_frequency_eV": 3.74, "resistivity_times_mean_free_path_along_best_axis_1e-16_ohm_m2": 19.4, "resistivity_times_mean_free_path_along_worst_axis_1e-16_ohm_m2": 21.9}, "structure": {"cell": {"a": 10.047, "b": 5.814, "c": 13.291, "beta": 104.57}, "sites": [["Ti", "8f", 0.0555, 0.0834, 0.9167], ["Nb", "8f", 0.111, 0.4169, 0.0828], ["Nb", "8f", 0.2223, 0.4165, 0.4173], ["C", "4c", 0.25, 0.25, 0], ["C", "8f", 0.0807, 0.242, 0.5], ["Sb", "4e", 0, 0.59, 0.25], ["Sb", "8f", 0.1634, 0.0807, 0.2496]], "relaxed_in": "r²SCAN", "starting_structure": "a calculated one from the Open Quantum Materials Database"}, "ground_state": {"method": "r²SCAN", "program": "dft", "energy_above_hull_meV_per_atom": 30, "magnetic_order": "none"}, "notes_on_the_results": {"notes": ["The plasma frequency is 3.74 eV at 15° from the normal to the ab plane, 3.50 at 15° from a and 3.42 along b, with a root mean square of 3.56. On their own k-mesh, these sums have 0.31 states per eV and atom at the Fermi level.", "The resistivity times λ is 19.4 × 10⁻¹⁶ Ω m² at 15° from the normal to the ab plane, 21.5 at 15° from a and 21.9 along b, with a harmonic mean of 20.9."]}, "run_times": {"this_property": ["r²SCAN single point with band energies, 13 runs (24 atoms, 144 k-points): from 37 s (bands at 57 k-points) to 3.9 min (bands at 860 k-points) on 16 vCPUs (Intel Xeon), summing to 30 min.", "BoltzTraP2, band interpolation and Boltzmann transport, 4 runs (24 atoms): from 4 s (11 bands, 57 irreducible k-points) to 11 s (11 bands, 1,248 irreducible k-points) on 4 vCPUs, summing to 25 s.", "BoltzTraP2, band interpolation and Boltzmann transport (24 atoms, 11 bands, 3,441 irreducible k-points): 31 s on 32 vCPUs (Intel Xeon).", "Together these used 8.2 vCPU-hours."]}}